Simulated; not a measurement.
{"formula": "LaAl3O6", "space_group": "C2/c", "property": "band gap under pressure", "method": {"name": "r²SCAN, from cells of slightly less and more volume with the shape and atoms relaxed, at 0 K", "program": "dft", "known_error": "In our tests of r²SCAN on nine mostly stiff crystals without moments, the gap's dE/d ln V was on average 1.0 eV from the measured one and its dE/dP 7 meV per GPa, though a soft crystal's error per GPa can be many times that."}, "notes": ["The remaining notes are on the crystal's structure and ground state.", "The gap in r²SCAN is typically 20 to 30% too narrow, by our tests."], "caution": "Some of these results are doubtful; see the notes after them.", "structure": {"cell": {"a": 10.785, "b": 8.888, "c": 6.23, "beta": 119.04}, "sites": [["La", "4e", 0, 0.1851, 0.25], ["Al", "4e", 0, 0.8084, 0.25], ["Al", "8f", 0.2042, 0.4411, 0.1754], ["O", "8f", 0.103, 0.2841, 0.0214], ["O", "8f", 0.1097, 0.0804, 0.6807], ["O", "8f", 0.1725, 0.4291, 0.4356]], "relaxed_in": "r²SCAN", "starting_structure": "a calculated one from the Alexandria database"}, "values": {"gap_slope_with_pressure_meV_per_GPa": 27.5, "gap_slope_with_log_volume_eV": -2.72, "least_direct_gap_slope_with_log_volume_eV": -4.09, "hydrostatic_bulk_modulus_GPa": 98.8}, "ground_state": {"method": "r²SCAN", "program": "dft", "energy_above_hull_meV_per_atom": 103, "band_gap_eV": 4.67, "magnetic_order": "none"}, "notes_on_the_results": {"notes": ["With 2% less and more volume (steps of 0.02 in ln V), and the shape and atoms relaxed, the pressure changes by +2.09 and −1.86 GPa, which is a bulk modulus of 98.8 GPa. Each 1% of volume changes a by 0.48%, b by 0.40% and c by 0.19%, and the angles too.", "The r²SCAN gap changes by +54 meV when squeezed and by −55 meV when stretched, so dE/d ln V is −2.72 eV and dE/dP is 27.5 meV per GPa.", "The least direct gap changes by +80 meV when squeezed and by −83 meV when stretched, so its dE/d ln V is −4.09 eV and its dE/dP is 41.4 meV per GPa.", "Its elastic constants didn't settle whether the structure is mechanically stable, and these results are for it with its symmetry kept."]}, "run_times": {"this_property": ["r²SCAN relaxation in a fixed cell, 9 runs (20 atoms, 144 k-points): from 14 s (4 steps) to 31 s (3 steps) on 16 vCPUs, summing to 3.0 min.", "r²SCAN single point with band energies, 3 runs (20 atoms, 36 k-points, bands at 58 k-points): 7 to 9 s each on 16 vCPUs (AMD EPYC), summing to 23 s.", "Together these used 55 vCPU-minutes."]}}